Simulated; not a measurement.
{"formula": "KCaSmBr6", "space_group": "P-31c", "property": "refractive index and optical absorption", "method": {"name": "r²SCAN+rVV10 by independent particles, moved to HSE06's gap, without excitons, local fields, phonons or spin–orbit coupling", "program": "our DFT code", "known_error": "We have no test with 4f electrons held in the core, and in our tests on 54 other crystals with direct gaps over 1.2 eV, it missed the refractive index measured below the gap by 3% on average."}, "notes": ["The 4f electrons of Sm are held in the core, so every transition from or to them is missing, and the real crystal can absorb light below these onsets.", "The onsets rest on HSE06's gap, which is too narrow in such halides, and leave out excitons, which lower a real edge and so take back part of that error. In our tests on five, that gap lay from 1.5 eV under the measured edge of absorption to 0.3 above it.", "The remaining notes are on the crystal's structure and ground state.", "Sm is calculated as trivalent, with its 4f electrons held in the core, so their moment and levels are left out. Its PAW file is pslibrary's, regenerated with an added f projector that was set by agreement with VASP.", "Sm's empty 4f level may really lie below the conduction band, and narrow the gap.", "The gap in r²SCAN+rVV10 is usually too narrow, unless a real 4f level lies inside it."], "structure": {"cell": {"a": 7.411, "c": 13.602}, "sites": [["K", "2b", 0, 0, 0], ["Ca", "2c", "1/3", "2/3", 0.25], ["Sm", "2d", "2/3", "1/3", 0.25], ["Br", "12i", 0.0029, 0.3684, 0.6297]], "relaxed_in": "r²SCAN+rVV10", "starting_structure": "a calculated one from the Alexandria database"}, "values": {"refractive_index_at_long_wavelengths": 1.75, "electronic_permittivity": 3.05, "refractive_index_at_589_nm": 1.78, "refractive_index_at_589_nm_by_polarisation": {"across c": 1.78, "along c": 1.77}, "birefringence_at_long_wavelengths": 0.013, "birefringence_at_589_nm": 0.013, "abbe_number": 31, "onset_of_direct_absorption_at_1_per_μm_eV": 5.61, "onset_above_band_gap_eV": 0.08, "onset_of_direct_absorption_at_10_per_μm_eV": 5.71, "direct_absorption_at_589_nm_per_μm": 0, "efficiency_of_an_ideal_solar_cell_0.5_μm_thick_by_direct_absorption_percent": 0.0}, "ground_state": {"method": "r²SCAN+rVV10", "program": "our DFT code", "energy_above_hull_meV_per_atom": 27, "magnetic_order_without_4f_moments": "none"}, "notes_on_the_results": {"notes": ["Every transition is moved up by 0.76 eV, which makes the least direct gap 5.60 eV, as in HSE06. The band gap in HSE06 is 5.54 eV, and without phonons nothing is absorbed between the two.", "The transition across r²SCAN+rVV10's least direct gap, at M, is forbidden or nearly so: its Kane energy 2|p|²/m is under 0.01 eV. The first transition at that point whose mean Kane energy is 1 eV or more lies 0.40 eV higher.", "The polarisations' onsets lie close together: their spread, from where one reaches 1 per μm to where all do, is 0.04 eV.", "Up to 13 eV, the mean ε₂, smoothed by 0.1 eV, has peaks of 4.0 at 6.2 eV, 4.7 at 8.2 eV and 4.4 at 8.9 eV."]}, "run_times": {"this_property": ["Our DFT code, HSE06 single point with band energies (18 atoms, 12 k-points, bands at 3 k-points): 3.0 min on 16 vCPUs (Intel Xeon).", "Our DFT code, r²SCAN+rVV10 single point with independent-particle optics (18 atoms, 32 k-points, 202 bands, k·p interpolation between the k-points): 2.8 min on 4 vCPUs (Intel Xeon).", "Our DFT code, r²SCAN+rVV10 single point with independent-particle optics (18 atoms, 32 k-points, 1 k-point for the optics, 79 empty bands): 72 s on 4 vCPUs (Intel Xeon).", "Together these used 64 vCPU-minutes."]}}